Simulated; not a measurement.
{"formula": "CaBi2GaO6", "space_group": "R3", "property": "effective masses", "method": {"name": "r²SCAN without spin–orbit coupling or phonons, as the bare bands' conductivity masses, averaged over each edge's carriers at 300 K", "program": "The DFT code and BoltzTraP2 26.3.1", "known_error": "We have no test on magnets or on bands as narrow as its holes', whose masses depend strongly on the functional, and whose real carriers often hop as small polarons."}, "notes": ["A carrier's mass is the harmonic mean over directions.", "The distance to the next band is the least at one k-point, among the states within 0.1 eV of the edge.", "A density-of-states mass is that of one band with both spins which would hold as many carriers.", "The moments are held in their order, which a real crystal may have lost at 300 K. Another order, even of nearly the same energy, can halve or double a heavy mass.", "Coordinates of k are in the reciprocal axes of the conventional cell.", "The remaining notes are on the crystal's structure and ground state.", "r²SCAN can choose the wrong magnetic order, or give one to a crystal that really has none."], "caution": "Some of these results are doubtful; see the notes after them.", "structure": {"cell": {"a": 5.67, "c": 14.802}, "sites": [["Ca", "3a", 0, 0, 0], ["Bi", "3a", 0, 0, 0.2146], ["Bi", "3a", 0, 0, 0.723], ["Ga", "3a", 0, 0, 0.5094], ["O", "9b", 0.0027, 0.4058, 0.7806], ["O", "9b", 0.0064, 0.7324, 0.6047]], "relaxed_in": "r²SCAN", "starting_structure": "a calculated one from the Alexandria database"}, "values": {"electron_mass_mₑ": 1.8, "electron_masses_by_direction_mₑ": {"in the ab plane": 1.7, "along c": 2.0}, "electron_density_of_states_mass_mₑ": 0.93, "effective_density_of_conduction_states_at_300_K_per_cm3": 2.3e+19, "conduction_bottom_at": "zone-boundary point k = (0, 0, 1.5)", "distance_to_the_next_conduction_band_of_its_spin_eV": 3.6, "distance_to_the_conduction_bottom_of_the_other_spin_eV": 3.2, "hole_mass_mₑ": 8.1, "hole_masses_by_direction_mₑ": {"in the ab plane": 8.1, "along c": 8.1}, "hole_density_of_states_mass_mₑ": 11, "effective_density_of_valence_states_at_300_K_per_cm3": 8.8e+20, "valence_top_at": "near k = (0.15, 0.32, 1.43)", "distance_to_the_next_valence_band_of_its_spin_eV": 0.34, "distance_to_the_valence_top_of_the_other_spin_eV": 0.27}, "ground_state": {"method": "r²SCAN", "program": "dft", "energy_above_hull_meV_per_atom": 100, "magnetic_order": "ferromagnetic", "kind_of_order_is_decided_in_this_method": false}, "notes_on_the_results": {"notes": ["The gap of these bands, 0.35 eV, is well under HSE06's, 0.97, so their edges may be other states than the real ones, or have other shapes.", "The remaining notes are on the crystal's structure and ground state.", "The magnetic order is undecided, since the lowest states are too close to rank with confidence.", "The gap depends on the order: in r²SCAN and on the same k-points, another state, with opposed spins and no net moment, has a gap that is 0.12 eV wider.", "In r²SCAN, a gap as narrow as this crystal's is often half the real one, or less.", "By the formula's charges, its Bi has a partly filled s shell, so in the real crystal those ions may split into two valences, and have no moments. In our tests the lowest forms of BaBiO₃, SrBiO₃ and BiO₂ had two Bi sites and no moments."]}, "run_times": {"this_property": ["r²SCAN single point with band energies, 6 runs (10 atoms, 392 k-points, spin-polarised): from 13 s (bands at 27 k-points) to 35 s (bands at 320 k-points) on 16 vCPUs (AMD EPYC), summing to 2.0 min.", "BoltzTraP2, band interpolation and Boltzmann transport (10 atoms, 4 bands, 353 irreducible k-points): 8 s on 4 vCPUs (AMD EPYC).", "Together these used 33 vCPU-minutes."]}}